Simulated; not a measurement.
{"formula": "Sr2CaPt4In3", "space_group": "P-4m2", "property": "optical response and colour of a metal", "method": {"name": "r²SCAN", "program": "dft", "known_error": "In our tests on 21 metals, its reflectance near 633 nm missed the measured one by 4 percentage points in the median, but by 19 to 28 in copper, TiN and AuAl₂, and in an earlier test by 38 in VN."}, "notes": ["The spectrum is that of independent particles, without local fields or spin–orbit coupling. The free electrons' damping isn't calculated, but taken as 0.1 eV. The transitions between bands are smeared by 0.1 eV, and their lifetimes, which would smooth peaks and dips, are left out.", "A reflectance is a flat surface's at normal incidence, and the colour is that of its mirror reflection in daylight. They and ε are means over polarisations. The film is free-standing and has that mean ε, and the sunlight is AM1.5G. The sphere is far smaller than the wavelength, and a value for a range is a mean over photon energy. The dip is the lowest clear local minimum from 390 to 750 nm, and its place is only rough.", "The lowest plasmon is taken as the first energy at which ε₁ rises through zero with an ε₂ under 2, or under 5 if that zero is sharp. The strongest peak of energy loss can lie far higher. Over 8 eV ε₁ often grazes zero, so the plasmon can be many eV wide, and another zero could have counted. Its energy hasn't been tested against measurement."], "structure": {"cell": {"a": 4.629, "c": 11.286}, "sites": [["Sr", "2g", 0, 0.5, 0.2743], ["Ca", "1a", 0, 0, 0], ["Pt", "1c", 0.5, 0.5, 0.5], ["Pt", "1d", 0, 0, 0.5], ["Pt", "2g", 0, 0.5, 0.856], ["In", "1b", 0.5, 0.5, 0], ["In", "2g", 0, 0.5, 0.6201]], "relaxed_in": "r²SCAN", "starting_structure": "a calculated one from the Alexandria database"}, "values": {"unscreened_plasma_energy_of_free_electrons_eV": 4.16, "least_unscreened_plasma_energy_over_polarisations_eV": 3.72, "polarisation_of_plasmon_and_onset": "across c", "lowest_plasmon_eV": 10.6, "interband_onset_eV": null, "reflectance_percent": {"450 nm": 38, "550 nm": 53, "633 nm": 58, "650 nm": 58}, "permittivity_at_633_nm": {"ε1": -5.9, "ε2": 12}, "dip_in_reflectance": {"wavelength_nm": 450, "reflectance_percent": 38}, "interband_ε2": {"0.5 eV": 83, "0.75 eV": 45, "1 eV": 23, "1.25 eV": 21, "1.5 eV": 16, "2 eV": 11, "3 eV": 8.2, "5 eV": 5.0}, "plasmonic_quality_−ε1/ε2_at_633_nm": 0.5, "colour_CIELAB": {"L*": 78, "a*": 0, "b*": 15, "C*": 15}, "sunlight_absorbed_by_an_opaque_piece_percent": 39, "daylight_through_a_10_nm_film_percent": 42, "width_of_hyperbolic_range_eV": 0.0, "absorption_of_a_small_sphere_in_water_um2_per_um3": {"400 to 700 nm": 28, "700 to 1350 nm": 6.9}, "mean_interband_ε2_from_800_to_2500_nm": 35}, "ground_state": {"method": "r²SCAN", "program": "dft", "energy_above_hull_meV_per_atom": 86, "magnetic_order": "none"}, "notes_on_the_results": {"notes": ["The free electrons' plasma energy is 4.16 eV (4.4 across c and 3.7 along c). The plasmon is given for light polarised across c, where the crystal conducts best. That polarisation's ε₁ first rises through zero at 2.83 eV, but with an ε₂ of 8.0 that is too damped to count as a plasmon. The lowest zero that is sharp, or has little loss, is the plasmon at 10.60 eV.", "Up to 8 eV, the mean ε₂ of the transitions between bands has a local peak of 9.0 at 3.2 eV. For light polarised across c, the ε₂ of the transitions between bands is already over 1 at 0.3 eV, the lowest energy that is looked at, so no onset is given. A clear window, in which it stays under 1 just above the plasmon, is looked for only where the plasmon lies under 5 eV.", "At 633 nm, by axis, ε is −3.9 + 12i across c and −9.9 + 10i along c. Depending on the polarisation, it reflects 53% across c and 68% along c, a contrast of 15 points.", "Between 0.5 and 5 eV, a small sphere of it in water absorbs with its most prominent peak at 2.52 eV, where its cross-section for each volume is 38 μm² per μm³ and ε is −2.8 + 5.4i for the polarisation that absorbs most. By 5 eV that cross-section has risen further, to 84. The sphere's plasmon needs ε₁ near −3.5 and a small ε₂.", "From 7.57 eV to 8 eV, the highest that is looked at, ε₁ is negative for one polarisation and positive for another, and that is the widest of several such stretches. But to count as hyperbolic it has to be larger in size than ε₂ in both, and no such range is 0.05 eV wide. Within that stretch it comes nearest at 7.92 eV, where ε is 0.30 + 3.2i across c and −0.27 + 2.9i along c."]}, "run_times": {"this_property": ["r²SCAN single point with independent-particle optics (10 atoms, 256 k-points, 128-point k-mesh for the optics, 178 bands, k·p interpolation between the k-points): 2.5 min on 4 vCPUs (AMD EPYC)."]}}